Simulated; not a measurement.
{"material": "amorphous SiO₂/largely crystalline HfO₂ with an oxide layer of 75% Te and 25% Sr", "family": "dipole layers between amorphous silica and largely crystalline hafnia", "design": {"dopant": "Sr", "codopant": "Te", "share": 75}, "added_cations_1e14_per_cm2": {"Sr": 1.81, "Te": 5.44}, "method": "Learned potentials made this structure. NEP89 quenched the two films, and PET-MAD relaxed them, and then, with every mass set to 25 u, melted the middle of the stack at 5000 K, held it at 3200 K for 4.5 ps, cooled it to 1400 K in 9 ps and then to 100 K, and relaxed it. r²SCAN at 500 eV (PAW, Γ point, dipole correction) then relaxed it for up to 12 steps, towards 0.12 eV/Å. Atoms tagged 0 stayed where the potentials put them, and those tagged 2 moved as one body. The undoped stacks' and crystalline oxides' values were calculated beforehand in the DFT code, with the same PAW files. A threshold shift is the vacuum step of a blank, which is the same stack with a layer of HfO₂, less this stack's.", "check_against_measurements": "This method missed its check: for six elements, differences between mean shifts were 0.32 V off, where 0.25 was allowed and predicting no change gives 0.44. That supports a large change's direction, and not its size. The other quantities are unchecked. Measured with Sr alone, in other stacks: the most negative of five caps of unknown dose (Kirsch et al., Applied Physics Letters, 2008), whose shifts were 0.25 to 0.6 V in size (Sivasubramani et al., VLSI Symposium 2007). No measured shift was compared for Te.", "limits": "There is no silicon channel, gate metal or fixed charge, and the layer was put at the interface by hand. The potentials have no explicit long-range electrostatics. PET-MAD's energies favour large dipoles more than r²SCAN's do, so it probably exaggerates differences between layers. The slab's free faces can set its gap. The melt's height is fixed by an assumed volume for each oxide, which the added thickness mostly repeats.", "note": "This is one small glass. Its step scatters from glass to glass by 0.6 to 1.2 V, depending on the layer, so only the mean of many is a prediction. A state's shares are as the DFT code divides it among the atoms, and another division would give other shares.", "zero_of_the_shifts": "The blank only adds HfO₂ to HfO₂, which should shift nothing, yet its vacuum step lies 0.26 ± 0.05 V from that of the stack with no layer, for an unknown cause. So the zero of these shifts is unsure by about that much, and those from the blank were mostly more negative than the measured ones.", "threshold_shift_of_all_cells_V": {"mean": -0.873, "standard_error": 0.079, "cells": 127, "mean_from_the_stack_with_no_layer": -0.61}, "r2SCAN": {"vacuum_step_hafnia_less_silica_eV": -0.911, "slab_gap_eV": 3.789, "highest_filled_state_shares": {"Si": 0.0, "O": 0.77, "Hf": 0.04, "Te": 0.19, "Sr": 0.0}, "lowest_empty_state_shares": {"Si": 0.02, "O": 0.48, "Hf": 0.03, "Te": 0.47, "Sr": 0.0}, "threshold_shift_V": -0.461, "largest_force_left_eV_per_angstrom": 0.092, "dopants": {"Sr": {"effective_coordination_number": 4.64, "oxygen_bond_angstrom": 2.475, "share_of_its_oxygens_on_Si": 0.2, "share_of_its_oxygens_on_Hf": 0.6}, "Te": {"effective_coordination_number": 3.28, "oxygen_bond_angstrom": 1.923, "share_of_its_oxygens_on_Si": 0.16, "share_of_its_oxygens_on_Hf": 0.63}}, "Si_O_Si_bridges": 46, "oxygens_on_one_Si": 4, "O_O_bonds": 0}, "structure_from_the_learned_potentials": {"cell_angstrom": [10.5, 10.5, 30.0], "elements": "Si Si Si O Si O Si O O O O Si Si Si Si O O Si O Si Si O O Si O Si O O Si O O Si O Si O Si Si O Si Si Si O O O O O O O O Si O O O O Si O O O O O O O O O O O O O O O O O O Hf Hf O O O O O O O O O Hf O O O O O O O O Hf O O O Hf O Hf O O Hf O Hf Hf Hf O O O Hf O O Hf Hf O O Hf O O Hf Hf O O O Hf Hf O O Hf Hf O Hf O O O O Hf Hf O O Hf O O O Te Sr O O O O O O Te Te Te Te O Sr O O O O O O Te", "tags": "1011110001110111010111011010011010000100011100000101010010010000010101112111121121112221222121112212112211222222221122221121211112112121121212211111111111111111111111", "positions_angstrom": [[3.028, 7.114, 11.283], [4.583, 10.281, 6.232], [5.767, 6.206, 11.166], [0.62, 0.24, 11.422], [7.675, 1.072, 13.624], [8.41, 3.964, 10.167], [7.96, 3.932, 8.618], [3.571, 0.845, 5.474], [2.392, 4.998, 7.736], [2.009, 3.346, 12.868], [5.913, 6.936, 9.746], [8.733, 6.665, 11.994], [2.43, 1.911, 5.991], [5.548, 2.101, 13.086], [4.661, 3.283, 10.487], [2.789, 0.464, 9.825], [4.439, 0.126, 7.835], [1.984, 4.342, 11.572], [9.932, 1.533, 7.491], [9.616, 3.916, 11.247], [9.618, 0.912, 11.396], [4.529, 6.969, 11.938], [4.771, 2.489, 9.013], [1.701, 9.906, 10.5], [5.541, 4.609, 10.864], [3.667, 1.329, 8.637], [3.188, 6.597, 9.761], [2.744, 3.464, 5.563], [8.448, 7.494, 6.789], [9.188, 7.512, 13.296], [7.123, 2.59, 13.17], [3.612, 7.319, 6.519], [2.148, 5.924, 12.011], [7.721, 10.218, 6.051], [0.664, 5.128, 5.871], [2.115, 6.365, 8.568], [6.062, 6.389, 8.258], [9.688, 2.453, 11.898], [2.249, 4.91, 6.112], [8.604, 1.15, 8.344], [9.87, 1.815, 5.887], [3.136, 3.794, 10.585], [0.696, 9.069, 9.51], [9.294, 7.467, 10.699], [9.361, 3.34, 5.55], [0.924, 1.578, 5.422], [7.606, 2.42, 8.159], [9.434, 7.773, 8.067], [8.337, 8.736, 5.749], [10.254, 7.742, 9.42], [4.711, 6.505, 7.398], [5.031, 2.119, 11.544], [7.852, 10.403, 7.663], [6.014, 0.541, 13.548], [9.651, 4.77, 6.293], [9.295, 4.494, 7.866], [0.686, 6.431, 9.277], [6.132, 10.405, 5.706], [3.072, 6.178, 5.463], [9.335, 5.169, 12.235], [4.128, 8.732, 5.933], [7.008, 7.414, 7.483], [8.808, 6.131, 5.959], [6.715, 4.896, 8.247], [2.352, 7.602, 7.529], [3.164, 9.462, 16.306], [8.712, 0.802, 5.307], [2.482, 8.668, 11.341], [2.51, 1.845, 7.618], [9.019, 0.845, 9.878], [7.127, 6.504, 11.959], [0.632, 4.145, 10.722], [8.585, 1.762, 24.619], [3.174, 7.018, 20.517], [5.507, 1.815, 19.124], [1.395, 0.022, 19.231], [1.55, 3.408, 19.078], [8.554, 3.512, 22.665], [1.888, 8.608, 20.731], [9.741, 6.914, 19.029], [0.9, 8.748, 24.693], [4.433, 8.799, 20.989], [7.172, 5.309, 20.494], [4.004, 10.332, 18.846], [4.709, 5.25, 23.149], [8.588, 8.754, 24.629], [8.552, 0.001, 22.673], [1.795, 7.079, 18.6], [5.829, 3.503, 22.853], [3.339, 1.754, 24.631], [8.557, 7.012, 22.663], [4.53, 6.942, 19.008], [0.584, 7.006, 22.863], [2.956, 3.519, 20.564], [4.251, 3.572, 19.002], [9.712, 5.173, 20.98], [3.34, 8.745, 24.619], [7.298, 7.003, 24.245], [4.754, 1.522, 17.104], [9.965, 5.258, 23.15], [4.46, 1.689, 20.876], [9.643, 8.604, 21.036], [7.293, 3.508, 24.245], [3.305, 6.983, 22.671], [8.462, 6.922, 20.567], [2.946, 10.429, 20.617], [9.965, 8.753, 23.162], [3.299, 0.007, 22.674], [3.3, 3.494, 22.665], [3.338, 5.241, 24.625], [9.965, 1.755, 23.157], [0.898, 1.756, 24.687], [0.895, 5.256, 24.683], [7.296, 0.005, 24.253], [1.912, 7.807, 16.68], [2.668, 1.343, 15.092], [0.577, 3.505, 22.867], [2.049, 0.001, 24.262], [6.149, 8.751, 24.677], [0.578, 0.003, 22.879], [8.261, 3.478, 20.517], [5.598, 5.101, 19.23], [6.144, 5.254, 24.674], [7.121, 8.05, 19.646], [8.585, 5.262, 24.616], [0.423, 5.181, 19.178], [5.5, 8.763, 18.692], [6.07, 5.588, 17.314], [7.182, 1.682, 20.728], [2.048, 6.997, 24.256], [0.378, 8.717, 19.332], [1.926, 5.363, 20.598], [4.708, 1.755, 23.155], [9.514, 3.561, 18.969], [6.146, 1.76, 24.678], [9.727, 1.991, 21.066], [0.341, 4.856, 17.096], [4.716, 8.749, 23.152], [0.374, 1.775, 19.458], [5.824, 0.004, 22.868], [1.939, 1.75, 20.896], [2.049, 3.501, 24.254], [5.83, 7.0, 22.854], [4.435, 5.237, 21.01], [9.319, 0.028, 19.286], [3.036, 0.72, 17.075], [8.508, 10.094, 16.917], [3.672, 6.831, 15.999], [0.54, 3.136, 14.937], [6.049, 8.917, 16.911], [6.769, 3.351, 18.968], [8.582, 7.99, 15.92], [8.531, 0.295, 12.44], [9.901, 3.3, 16.467], [7.829, 10.361, 20.526], [2.566, 3.19, 14.688], [9.43, 6.678, 15.036], [6.651, 0.088, 18.892], [5.25, 8.841, 14.78], [0.776, 7.149, 15.18], [0.45, 8.968, 17.322], [0.052, 1.75, 17.325], [6.116, 6.565, 14.632], [4.509, 2.93, 13.975], [8.312, 0.961, 15.043], [5.067, 5.533, 15.718]]}, "structure_after_r2SCAN": {"cell_angstrom": [10.5, 10.5, 30.0], "elements": "Si Si Si O Si O Si O O O O Si Si Si Si O O Si O Si Si O O Si O Si O O Si O O Si O Si O Si Si O Si Si Si O O O O O O O O Si O O O O Si O O O O O O O O O O O O O O O O O O Hf Hf O O O O O O O O O Hf O O O O O O O O Hf O O O Hf O Hf O O Hf O Hf Hf Hf O O O Hf O O Hf Hf O O Hf O O Hf Hf O O O Hf Hf O O Hf Hf O Hf O O O O Hf Hf O O Hf O O O Te Sr O O O O O O Te Te Te Te O Sr O O O O O O Te", "tags": "1011110001110111010111011010011010000100011100000101010010010000010101112111121121112221222121112212112211222222221122221121211112112121121212211111111111111111111111", "positions_angstrom": [[3.044, 7.114, 11.281], [4.583, 10.281, 6.232], [5.798, 6.217, 11.172], [0.618, 0.232, 11.418], [7.691, 1.097, 13.633], [8.428, 3.973, 10.162], [7.96, 3.932, 8.618], [3.571, 0.845, 5.474], [2.392, 4.998, 7.736], [2.015, 3.385, 12.91], [5.935, 6.942, 9.745], [8.762, 6.676, 12.022], [2.43, 1.911, 5.991], [5.602, 2.183, 13.081], [4.682, 3.295, 10.488], [2.786, 0.463, 9.82], [4.439, 0.126, 7.835], [1.999, 4.35, 11.592], [9.932, 1.533, 7.491], [9.632, 3.926, 11.247], [9.622, 0.917, 11.396], [4.543, 6.959, 11.922], [4.771, 2.489, 9.013], [1.701, 9.903, 10.497], [5.568, 4.622, 10.851], [3.667, 1.329, 8.637], [3.187, 6.587, 9.758], [2.744, 3.464, 5.563], [8.448, 7.494, 6.789], [9.28, 7.539, 13.295], [7.186, 2.632, 13.18], [3.612, 7.319, 6.519], [2.16, 5.936, 12.019], [7.721, 10.218, 6.051], [0.664, 5.128, 5.871], [2.115, 6.365, 8.568], [6.062, 6.389, 8.258], [9.713, 2.459, 11.887], [2.249, 4.91, 6.112], [8.604, 1.15, 8.344], [9.87, 1.815, 5.887], [3.157, 3.796, 10.616], [0.698, 9.065, 9.504], [9.299, 7.459, 10.701], [9.361, 3.34, 5.55], [0.924, 1.578, 5.422], [7.606, 2.42, 8.159], [9.434, 7.773, 8.067], [8.337, 8.736, 5.749], [10.254, 7.74, 9.423], [4.711, 6.505, 7.398], [5.094, 2.141, 11.535], [7.852, 10.403, 7.663], [6.017, 0.62, 13.554], [9.651, 4.77, 6.293], [9.295, 4.494, 7.866], [0.686, 6.429, 9.272], [6.132, 10.405, 5.706], [3.072, 6.178, 5.463], [9.35, 5.171, 12.244], [4.128, 8.732, 5.933], [7.008, 7.414, 7.483], [8.808, 6.131, 5.959], [6.715, 4.896, 8.247], [2.352, 7.602, 7.529], [3.29, 9.755, 16.448], [8.712, 0.802, 5.307], [2.488, 8.664, 11.328], [2.51, 1.845, 7.618], [9.023, 0.848, 9.874], [7.153, 6.521, 11.976], [0.653, 4.153, 10.73], [8.727, 2.116, 24.742], [3.323, 7.36, 20.65], [5.645, 2.176, 19.226], [1.529, 0.354, 19.365], [1.686, 3.764, 19.226], [8.696, 3.867, 22.788], [2.038, 8.943, 20.862], [9.879, 7.256, 19.15], [1.042, 9.102, 24.815], [4.583, 9.153, 21.102], [7.32, 5.662, 20.607], [4.118, 10.65, 18.944], [4.851, 5.604, 23.272], [8.73, 9.108, 24.751], [8.694, 0.355, 22.796], [1.931, 7.417, 18.721], [5.971, 3.857, 22.975], [3.481, 2.108, 24.754], [8.699, 7.366, 22.786], [4.673, 7.285, 19.137], [0.726, 7.36, 22.986], [3.104, 3.866, 20.69], [4.393, 3.924, 19.117], [9.857, 5.516, 21.092], [3.482, 9.099, 24.742], [7.44, 7.357, 24.368], [4.856, 1.851, 17.214], [10.107, 5.612, 23.273], [4.606, 2.027, 20.972], [9.796, 8.952, 21.15], [7.435, 3.862, 24.368], [3.447, 7.338, 22.794], [8.605, 7.271, 20.69], [3.091, 10.77, 20.744], [10.107, 9.107, 23.285], [3.441, 0.361, 22.797], [3.442, 3.848, 22.788], [3.48, 5.595, 24.748], [10.107, 2.11, 23.28], [1.04, 2.11, 24.81], [1.037, 5.61, 24.806], [7.438, 0.359, 24.376], [2.011, 8.111, 16.786], [2.758, 1.59, 15.21], [0.719, 3.86, 22.989], [2.191, 0.355, 24.385], [6.291, 9.105, 24.8], [0.72, 0.357, 23.002], [8.409, 3.838, 20.635], [5.742, 5.449, 19.347], [6.286, 5.608, 24.797], [7.278, 8.373, 19.738], [8.727, 5.616, 24.739], [0.578, 5.544, 19.316], [5.642, 9.093, 18.828], [6.14, 5.866, 17.397], [7.328, 2.035, 20.849], [2.19, 7.352, 24.379], [0.532, 9.051, 19.468], [2.071, 5.717, 20.731], [4.85, 2.109, 23.278], [9.653, 3.911, 19.06], [6.288, 2.115, 24.801], [9.865, 2.35, 21.179], [0.495, 5.207, 17.222], [4.858, 9.103, 23.275], [0.526, 2.11, 19.591], [5.966, 0.358, 22.991], [2.086, 2.09, 21.017], [2.191, 3.856, 24.377], [5.972, 7.354, 22.977], [4.584, 5.58, 21.128], [9.434, 0.381, 19.406], [3.163, 1.014, 17.202], [8.631, 10.192, 16.998], [3.76, 7.108, 16.125], [0.676, 3.458, 15.106], [6.209, 9.19, 17.047], [6.916, 3.699, 19.095], [8.714, 8.092, 15.932], [8.53, 0.316, 12.438], [10.066, 3.634, 16.648], [7.962, 10.73, 20.641], [2.67, 3.4, 14.701], [9.632, 6.828, 15.068], [6.772, 0.43, 19.025], [5.339, 9.08, 14.937], [0.916, 7.46, 15.233], [0.561, 9.272, 17.436], [0.243, 2.095, 17.465], [6.128, 6.789, 14.706], [4.574, 3.067, 13.928], [8.295, 0.925, 15.057], [5.113, 5.783, 15.831]]}, "run_times": ["melt and quench of 2 cells with the learned potential PET-MAD, 64 runs (166 atoms): 2,461 to 4,590 s each on 4 vCPUs (AMD EPYC, Intel Xeon).", "r²SCAN relaxation, 128 runs (166 atoms): 135 to 1,340 s each on 16 vCPUs (AMD EPYC, Intel Xeon).", "HSE06 single point, 3 runs (166 atoms): 553 to 999 s each on 16 vCPUs (AMD EPYC, Intel Xeon)."]}